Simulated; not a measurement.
{"formula": "Na4Pu3AsS8", "space_group": "R-3m", "property": "refractive index and optical absorption", "method": {"name": "r²SCAN by independent particles, moved to HSE06's gap, without excitons, local fields, phonons or spin–orbit coupling", "program": "dft", "known_error": "We have no test on magnets, and in our tests on 54 other crystals with direct gaps over 1.2 eV, it missed the refractive index measured below the gap by 3% on average."}, "notes": ["Spin–orbit coupling, which is left out, splits a partly filled f shell, and may change the gap and this spectrum markedly.", "The onsets share the error of HSE06's gap. We have no test on such magnets, and in our tests on four magnetic dioxides of actinides HSE06 missed the measured gap by 0.3 eV on average.", "Coordinates of k are in the reciprocal axes of the conventional cell.", "The remaining notes are on the crystal's structure and ground state.", "A partly filled 5f shell has several states in r²SCAN, and a calculation can end in one that is up to 0.1 eV per atom above the lowest, with another gap and another ranking of the magnetic orders.", "r²SCAN puts the filled 5f levels of plutonium too high and the empty ones too low, so the real gap may be much wider than r²SCAN's.", "With spin–orbit coupling a gap in r²SCAN is usually too narrow, so it needn't be nearer the real one than the gap without.", "r²SCAN can choose the wrong magnetic order, or give one to a crystal that really has none."], "caution": "Some of these results are doubtful; see the notes after them.", "structure": {"cell": {"a": 8.036, "c": 19.709}, "sites": [["Na", "3a", 0, 0, 0], ["Na", "9e", 0.5, 0, 0], ["Pu", "9d", 0.5, 0, 0.5], ["As", "3b", 0, 0, 0.5], ["S", "6c", 0, 0, 0.2448], ["S", "18h", 0.1587, 0.8413, 0.5746]], "relaxed_in": "r²SCAN", "starting_structure": "a calculated one from the Alexandria database"}, "values": {"refractive_index_at_long_wavelengths": 2.47, "electronic_permittivity": 6.11, "refractive_index_at_589_nm": 2.75, "refractive_index_at_589_nm_by_polarisation": {"across c": 2.92, "along c": 2.37}, "birefringence_at_long_wavelengths": 0.333, "birefringence_at_589_nm": 0.556, "abbe_number": null, "onset_of_direct_absorption_at_1_per_μm_eV": 2.28, "onset_above_band_gap_eV": 0.19, "onset_of_direct_absorption_at_10_per_μm_eV": 2.88, "direct_absorption_at_589_nm_per_μm": 0, "efficiency_of_an_ideal_solar_cell_0.5_μm_thick_by_direct_absorption_percent": 15.2}, "ground_state": {"method": "r²SCAN", "program": "dft", "energy_above_hull_meV_per_atom": 43, "magnetic_order": "ferromagnetic", "kind_of_order_is_decided_in_this_method": false}, "notes_on_the_results": {"notes": ["Every transition is moved up by 1.50 eV, which makes the least direct gap 2.28 eV, as in HSE06. The band gap in HSE06 is 2.09 eV, and without phonons nothing is absorbed between the two. The calculated cell is nearly 4 copies of a smaller one, whose bands it folds together, so the least direct gap here may be an indirect gap of that smaller cell.", "The transition across r²SCAN's least direct gap, at the zone-boundary point k = (0.5, 0, 0.5) in this cell's folded zone, is weak: its Kane energy 2|p|²/m is 0.02 eV, as a mean over polarisations (0.03 across c and 0.00 along c). The first transition at that point whose mean Kane energy is 1 eV or more lies 1.83 eV higher.", "Some polarisation reaches 1 per μm at 2.28 eV, and at 2.39 eV all of them do, a spread of 0.12 eV. By axis, it is first reached at 2.28 eV across c and 2.39 eV along c.", "Up to 9 eV, the mean ε₂, smoothed by 0.1 eV, has peaks of 1.5 at 2.5 eV, 4.5 at 3.2 eV and 8.7 at 5.4 eV.", "The mean index rises by 0.1327 from 656 to 486 nm, for an Abbe number of 13.2, which doesn't count, since the crystal absorbs at or near those wavelengths.", "Sunlight (AM1.5G) offers 12.7 mA/cm² above the band gap of 2.09 eV, of which a film 500 nm thick on a mirror, with no reflection at its front, absorbs 9.3 by direct transitions. With only the radiative loss of a perfect absorber with that gap, a film's efficiency would be 15.2%. That is as uncertain as the absorption near the edge.", "The shift exceeds the gap that it corrects, so the strength of the absorption near the edge is uncertain. Where that absorption is strong, the index is uncertain too, even at long wavelengths. In a magnet one shift for all transitions is crude, and those within an ion's own shell, which colour many such crystals, are missing. With Pu, spin–orbit coupling could lower the edge by anything from almost nothing to about 1.2 eV, and no value from this spectrum is corrected for that. If p, d or f levels of Pu form a band edge, spin–orbit coupling mixes them, which can brighten a weak or forbidden transition, though not one that parity forbids, and can shrink the spread between polarisations. r²SCAN misplaces the f levels of Pu, so the transitions from or to them are unreliable.", "The remaining notes are on the crystal's structure and ground state.", "The ground state's moments on plutonium are the spins alone, without the orbital moments that spin–orbit coupling brings. The real moments on plutonium, and their order, may be quite different, or they may vanish.", "The magnetic order is undecided, since the lowest states are too close to rank with confidence."]}, "run_times": {"this_property": ["HSE06 single point with band energies, 2 runs (16 atoms, 3×3×3 k-mesh, bands at 3 k-points, spin-polarised): 3.9 to 4.5 min each on 16 vCPUs (Intel Xeon).", "PBEsol+U single point, 2 runs (16 atoms, 2×2×2 k-mesh, spin-polarised): 13 to 28 s each on 4 vCPUs (Intel Xeon).", "PBEsol+U search for the lowest filling of the orbitals (16 atoms, 2×2×2 k-mesh, spin-polarised, light settings): 1.7 min on 4 vCPUs (Intel Xeon).", "r²SCAN single point with independent-particle optics, 2 runs (16 atoms, 128 k-points, spin-polarised): 47 s (1 k-point for the optics, 60 empty bands) and 7.1 min (105 empty bands, k·p interpolation between the k-points) on 16 vCPUs (Intel Xeon).", "Together these used 4.5 vCPU-hours."]}}